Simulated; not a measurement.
{"material": "amorphous SiO₂/largely crystalline HfO₂ with an oxide layer of 75% Pb and 25% Sm", "family": "dipole layers between amorphous silica and largely crystalline hafnia", "design": {"dopant": "Pb", "codopant": "Sm", "share": 25}, "added_cations_1e14_per_cm2": {"Pb": 5.44, "Sm": 1.81}, "method": "Learned potentials made this structure. NEP89 quenched the two films, and PET-MAD relaxed them, and then, with every mass set to 25 u, melted the middle of the stack at 5000 K, held it at 3200 K for 4.5 ps, cooled it to 1400 K in 9 ps and then to 100 K, and relaxed it. r²SCAN in our DFT code at 500 eV (PAW, Γ point, dipole correction) then relaxed it for up to 12 steps, towards 0.12 eV/Å. Atoms tagged 0 stayed where the potentials put them, and those tagged 2 moved as one body. The undoped stacks' and crystalline oxides' values were calculated beforehand in our DFT code, with the same PAW files. A threshold shift is the vacuum step of a blank, which is the same stack with a layer of HfO₂, less this stack's. The learned potential is poor for open 4f shells, so it melted Y in place of Sm, and only the DFT relaxation tells the two apart. There Sm is trivalent, with its 4f electrons held in the core, so their levels are left out of the gap.", "check_against_measurements": "This method missed its check: for six elements, differences between mean shifts were 0.32 V off, where 0.25 was allowed and predicting no change gives 0.44. That supports a large change's direction, and not its size. The other quantities are unchecked. No measured shift was compared for Pb. No measured shift was compared for Sm.", "limits": "There is no silicon channel, gate metal or fixed charge, and the layer was put at the interface by hand. The potentials have no explicit long-range electrostatics. PET-MAD's energies favour large dipoles more than r²SCAN's do, so it probably exaggerates differences between layers. The slab's free faces can set its gap. The melt's height is fixed by an assumed volume for each oxide, which the added thickness mostly repeats.", "note": "This is one small glass. Its step scatters from glass to glass by 0.6 to 1.2 V, depending on the layer, so only the mean of many is a prediction. A state's shares are as our DFT code divides it among the atoms, and another division would give other shares.", "caution": "Some of these results are doubtful; see the notes after them.", "zero_of_the_shifts": "The blank only adds HfO₂ to HfO₂, which should shift nothing, yet its vacuum step lies 0.26 ± 0.05 V from that of the stack with no layer, for an unknown cause. So the zero of these shifts is unsure by about that much, and those from the blank were mostly more negative than the measured ones.", "threshold_shift_of_all_cells_V": {"mean": -0.701, "standard_error": 0.072, "cells": 126, "mean_from_the_stack_with_no_layer": -0.436}, "r2SCAN": {"vacuum_step_hafnia_less_silica_eV": -1.804, "slab_gap_eV": 3.295, "highest_filled_state_shares": {"Si": 0.01, "O": 0.88, "Hf": 0.02, "Pb": 0.09, "Sm": 0.0}, "lowest_empty_state_shares": {"Si": 0.01, "O": 0.4, "Hf": 0.07, "Pb": 0.51, "Sm": 0.0}, "threshold_shift_V": 0.111, "largest_force_left_eV_per_angstrom": 0.056, "dopants": {"Pb": {"effective_coordination_number": 3.5, "oxygen_bond_angstrom": 2.354, "share_of_its_oxygens_on_Si": 0.47, "share_of_its_oxygens_on_Hf": 0.53}, "Sm": {"effective_coordination_number": 5.52, "oxygen_bond_angstrom": 2.335, "share_of_its_oxygens_on_Si": 0.73, "share_of_its_oxygens_on_Hf": 0.36}}, "Si_O_Si_bridges": 41, "oxygens_on_one_Si": 14, "O_O_bonds": 0}, "structure_from_the_learned_potentials": {"cell_angstrom": [10.5, 10.5, 30.0], "elements": "Si O O O O O Si O O O O O Si Si O Si O O O Si O O O Si O Si Si Si O O Si Si O Si Si Si O O O Si Si O Si O O Si O O O O O Si O Si O O O O Si O Si O Si O O O O O O O O O O O O O O O Hf Hf O O O O O Hf Hf Hf Hf O O O O O O O Hf O Hf Hf O Hf O Hf Hf O O O O O Hf O O O O O O Hf O O O Hf O O Hf Hf O Hf O O Hf O Hf Hf O Hf O O O O O O Hf Hf Pb O Pb O Sm Pb O O Pb O Sm O O Pb O O Pb", "tags": "11011111001111111000010010000111011000100000100000101010101000101110011111122212122121211121221121222221222111211212211212111112221221221112221111111111111111111", "positions_angstrom": [[10.334, 3.091, 11.615], [9.071, 7.319, 10.993], [5.498, 1.942, 8.039], [4.79, 5.538, 12.956], [6.712, 7.391, 12.276], [1.302, 7.856, 9.365], [2.059, 6.423, 9.613], [3.339, 1.428, 12.708], [8.62, 5.064, 6.94], [3.021, 6.167, 8.246], [1.433, 2.912, 11.646], [9.606, 2.702, 13.0], [7.555, 8.134, 11.147], [6.821, 0.149, 12.525], [7.042, 3.838, 13.142], [9.375, 4.059, 16.272], [6.209, 5.559, 15.019], [2.45, 4.68, 6.037], [6.457, 4.384, 8.268], [3.416, 8.642, 6.501], [3.221, 0.674, 7.679], [8.4, 5.638, 9.382], [1.993, 8.897, 7.296], [6.089, 3.212, 7.217], [1.954, 7.266, 15.307], [8.752, 9.887, 7.562], [2.376, 6.126, 6.731], [6.188, 8.374, 8.052], [5.011, 3.895, 6.214], [3.455, 1.623, 10.12], [3.385, 5.259, 12.147], [8.137, 2.754, 13.691], [9.232, 0.253, 6.262], [9.603, 5.856, 10.401], [2.845, 8.605, 15.708], [0.744, 7.982, 7.823], [3.233, 3.182, 8.032], [9.786, 8.64, 7.734], [0.635, 5.602, 9.779], [7.53, 5.58, 8.056], [8.826, 3.444, 6.841], [0.48, 1.343, 7.88], [0.002, 1.269, 6.32], [3.533, 9.895, 5.47], [3.034, 6.319, 10.9], [3.462, 3.5, 6.433], [7.404, 2.807, 6.369], [4.726, 8.61, 7.434], [8.807, 0.345, 8.881], [3.287, 2.171, 5.526], [2.16, 9.102, 17.078], [3.953, 1.818, 8.581], [5.859, 0.71, 11.375], [2.821, 0.724, 6.073], [3.763, 3.844, 11.432], [9.991, 2.781, 5.913], [7.543, 1.258, 13.506], [9.069, 2.975, 8.383], [5.716, 4.486, 13.88], [6.768, 6.92, 7.633], [9.789, 1.638, 8.94], [0.836, 6.633, 6.893], [2.983, 2.443, 11.511], [7.237, 9.408, 7.388], [7.906, 9.605, 11.84], [9.992, 1.98, 10.484], [2.151, 5.257, 13.151], [3.229, 7.18, 5.82], [1.272, 0.677, 5.559], [9.699, 4.606, 11.454], [5.74, 9.907, 13.577], [6.614, 8.369, 9.713], [2.491, 3.124, 18.423], [8.838, 5.43, 20.894], [6.209, 1.27, 19.963], [10.09, 5.283, 24.481], [2.033, 5.289, 24.52], [7.602, 3.541, 22.712], [4.043, 1.351, 18.308], [0.885, 0.033, 24.1], [2.047, 0.373, 19.236], [10.128, 3.533, 22.523], [2.035, 8.782, 24.52], [3.402, 5.221, 20.858], [4.835, 5.295, 24.462], [2.506, 8.835, 19.066], [3.466, 8.788, 22.985], [9.541, 3.49, 20.478], [2.282, 3.625, 20.28], [0.636, 4.887, 20.144], [4.837, 1.794, 24.463], [0.796, 8.825, 20.428], [10.127, 7.035, 22.524], [4.876, 7.04, 22.503], [6.236, 6.426, 17.883], [5.144, 3.213, 18.546], [8.718, 5.291, 23.008], [7.041, 8.429, 16.14], [8.718, 1.791, 23.007], [0.886, 7.036, 24.102], [7.604, 7.043, 22.712], [6.126, 0.043, 24.095], [4.835, 8.792, 24.459], [5.651, 8.412, 17.68], [0.887, 3.534, 24.102], [2.347, 0.035, 22.702], [4.875, 3.538, 22.507], [8.903, 1.599, 20.964], [8.958, 7.11, 18.931], [0.644, 2.268, 20.046], [6.128, 3.542, 24.095], [8.414, 4.686, 17.407], [6.164, 8.156, 19.981], [7.275, 5.292, 24.525], [4.415, 9.87, 18.563], [2.35, 3.538, 22.705], [10.091, 8.791, 24.479], [10.456, 0.154, 20.365], [3.741, 2.234, 20.723], [2.037, 1.784, 24.52], [3.913, 7.294, 18.566], [6.128, 7.042, 24.092], [6.032, 5.265, 20.373], [3.017, 9.719, 14.566], [4.664, 6.868, 20.363], [7.612, 5.577, 19.029], [2.702, 1.341, 16.694], [3.467, 1.787, 22.988], [7.278, 1.794, 24.53], [7.6, 0.044, 22.713], [5.714, 3.216, 20.435], [7.275, 8.794, 24.526], [3.466, 5.29, 22.987], [6.944, 9.928, 20.337], [2.347, 7.038, 22.7], [8.718, 8.793, 23.006], [1.216, 7.116, 18.731], [10.373, 2.999, 17.029], [5.328, 1.154, 16.772], [4.874, 0.041, 22.506], [10.095, 1.784, 24.476], [10.126, 0.031, 22.521], [10.438, 6.916, 20.257], [1.08, 1.658, 17.858], [1.661, 5.741, 17.045], [7.722, 3.514, 19.604], [9.051, 8.718, 17.225], [4.864, 3.324, 14.62], [4.122, 1.136, 14.878], [7.347, 1.652, 17.692], [8.446, 3.147, 15.252], [8.761, 9.247, 20.829], [4.085, 9.967, 11.728], [3.498, 8.483, 20.887], [6.042, 7.739, 14.329], [10.286, 5.235, 15.601], [9.998, 0.389, 18.421], [4.84, 4.934, 16.765], [7.298, 9.795, 18.37], [4.419, 8.064, 15.996], [0.494, 6.507, 13.737]]}, "structure_after_r2SCAN": {"cell_angstrom": [10.5, 10.5, 30.0], "elements": "Si O O O O O Si O O O O O Si Si O Si O O O Si O O O Si O Si Si Si O O Si Si O Si Si Si O O O Si Si O Si O O Si O O O O O Si O Si O O O O Si O Si O Si O O O O O O O O O O O O O O O Hf Hf O O O O O Hf Hf Hf Hf O O O O O O O Hf O Hf Hf O Hf O Hf Hf O O O O O Hf O O O O O O Hf O O O Hf O O Hf Hf O Hf O O Hf O Hf Hf O Hf O O O O O O Hf Hf Pb O Pb O Sm Pb O O Pb O Sm O O Pb O O Pb", "tags": "11011111001111111000010010000111011000100000100000101010101000101110011111122212122121211121221121222221222111211212211212111112221221221112221111111111111111111", "positions_angstrom": [[10.372, 3.089, 11.576], [9.175, 7.348, 10.86], [5.498, 1.942, 8.039], [4.857, 5.477, 12.882], [6.836, 7.225, 12.092], [1.31, 7.835, 9.366], [2.062, 6.398, 9.597], [3.297, 1.324, 12.613], [8.62, 5.064, 6.94], [3.021, 6.167, 8.246], [1.468, 2.934, 11.576], [9.656, 2.648, 12.944], [7.631, 8.084, 11.028], [6.812, 0.08, 12.366], [7.094, 3.745, 12.984], [9.498, 3.83, 16.081], [6.305, 5.371, 14.926], [2.45, 4.68, 6.037], [6.457, 4.384, 8.268], [3.416, 8.642, 6.501], [3.221, 0.674, 7.679], [8.389, 5.593, 9.393], [1.993, 8.897, 7.296], [6.089, 3.212, 7.217], [2.056, 7.041, 15.177], [8.752, 9.887, 7.562], [2.376, 6.126, 6.731], [6.188, 8.374, 8.052], [5.011, 3.895, 6.214], [3.439, 1.574, 10.089], [3.438, 5.179, 12.093], [8.159, 2.655, 13.563], [9.232, 0.253, 6.262], [9.634, 5.838, 10.352], [2.882, 8.426, 15.536], [0.744, 7.982, 7.823], [3.233, 3.182, 8.032], [9.786, 8.64, 7.734], [0.65, 5.559, 9.712], [7.53, 5.58, 8.056], [8.826, 3.444, 6.841], [0.48, 1.343, 7.88], [0.002, 1.269, 6.32], [3.533, 9.895, 5.47], [3.036, 6.26, 10.885], [3.462, 3.5, 6.433], [7.404, 2.807, 6.369], [4.726, 8.61, 7.434], [8.807, 0.345, 8.881], [3.287, 2.171, 5.526], [2.167, 8.941, 16.886], [3.953, 1.818, 8.581], [5.838, 0.635, 11.228], [2.821, 0.724, 6.073], [3.83, 3.766, 11.385], [9.991, 2.781, 5.913], [7.554, 1.173, 13.342], [9.069, 2.975, 8.383], [5.777, 4.359, 13.758], [6.768, 6.92, 7.633], [9.789, 1.638, 8.94], [0.836, 6.633, 6.893], [2.991, 2.398, 11.465], [7.237, 9.408, 7.388], [7.925, 9.548, 11.736], [10.012, 1.966, 10.474], [2.228, 5.126, 13.116], [3.229, 7.18, 5.82], [1.272, 0.677, 5.559], [9.746, 4.609, 11.437], [5.751, 9.825, 13.415], [6.617, 8.373, 9.681], [2.609, 2.864, 18.194], [9.008, 5.161, 20.649], [6.32, 1.048, 19.716], [10.258, 5.001, 24.224], [2.201, 5.006, 24.264], [7.769, 3.258, 22.456], [4.185, 1.122, 18.2], [1.053, -0.249, 23.844], [2.149, 0.112, 19.066], [10.295, 3.25, 22.267], [2.202, 8.5, 24.264], [3.581, 4.939, 20.6], [5.002, 5.012, 24.205], [2.622, 8.566, 18.848], [3.633, 8.505, 22.729], [9.682, 3.214, 20.211], [2.417, 3.369, 20.045], [0.781, 4.614, 19.891], [5.004, 1.512, 24.207], [0.946, 8.544, 20.205], [10.295, 6.752, 22.268], [5.044, 6.757, 22.247], [6.353, 6.238, 17.773], [5.244, 3.063, 18.365], [8.886, 5.008, 22.752], [7.139, 8.217, 15.961], [8.885, 1.508, 22.751], [1.053, 6.753, 23.846], [7.771, 6.76, 22.456], [6.294, -0.24, 23.839], [5.002, 8.51, 24.203], [5.772, 8.229, 17.5], [1.054, 3.252, 23.846], [2.515, -0.248, 22.446], [5.043, 3.256, 22.251], [9.035, 1.32, 20.708], [9.098, 6.904, 18.718], [0.784, 2.002, 19.812], [6.295, 3.259, 23.839], [8.627, 4.505, 17.254], [6.273, 7.991, 19.823], [7.442, 5.01, 24.268], [4.505, 9.633, 18.375], [2.517, 3.256, 22.449], [10.258, 8.509, 24.223], [10.623, -0.123, 20.121], [3.877, 1.953, 20.459], [2.204, 1.502, 24.263], [4.033, 7.05, 18.332], [6.295, 6.76, 23.836], [6.229, 5.045, 20.218], [3.018, 9.472, 14.327], [4.834, 6.614, 20.108], [7.774, 5.368, 18.839], [2.865, 1.062, 16.543], [3.634, 1.505, 22.732], [7.445, 1.512, 24.274], [7.767, -0.238, 22.457], [5.878, 3.011, 20.211], [7.442, 8.511, 24.269], [3.633, 5.007, 22.731], [7.114, 9.727, 20.14], [2.514, 6.755, 22.444], [8.885, 8.511, 22.75], [1.361, 6.836, 18.491], [10.494, 2.732, 16.788], [5.5, 0.961, 16.677], [5.042, -0.242, 22.25], [10.262, 1.502, 24.22], [10.293, -0.251, 22.264], [10.589, 6.656, 20.009], [1.216, 1.376, 17.634], [1.772, 5.434, 16.806], [7.851, 3.268, 19.374], [9.179, 8.506, 16.988], [4.904, 3.192, 14.441], [4.273, 0.924, 14.729], [7.533, 1.409, 17.482], [8.44, 2.982, 15.138], [8.919, 8.972, 20.595], [4.034, 9.898, 11.576], [3.63, 8.191, 20.65], [6.045, 7.558, 14.13], [10.392, 4.974, 15.349], [10.122, 0.115, 18.192], [4.926, 4.739, 16.666], [7.433, 9.574, 18.169], [4.473, 7.983, 15.868], [0.556, 6.383, 13.623]]}, "notes_on_the_results": {"known_limit": "Where our DFT code holds a lanthanide's 4f shell in the core, it uses pslibrary's PAW files with an added f projector. That projector was set by agreement with VASP, so a repeat in VASP isn't wholly independent. "}, "run_times": ["melt and quench of 2 cells with the learned potential PET-MAD, 64 runs (161 atoms): 2,015 to 6,331 s each on 4 vCPUs (AMD EPYC, Intel Xeon).", "r²SCAN relaxation in our DFT code, 127 runs (161 atoms): 126 to 974 s each on 16 vCPUs (AMD EPYC, Intel Xeon).", "HSE06 single point in our DFT code, 4 runs (161 atoms): 677 to 1,255 s each on 16 vCPUs (AMD EPYC, Intel Xeon)."]}